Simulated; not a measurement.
{"formula": "Y2Pt7Al12", "space_group": "P-6", "property": "electric field gradients and quadrupole couplings", "method": {"name": "r²SCAN", "program": "dft", "known_error": "These runs use's own PAW data, which differ from the ground state's."}, "notes": ["The gradients are for atoms at rest. Vzz is the tensor's principal value of largest size. A coupling is the size of eQVzz/h, for the isotope's tabulated quadrupole moment Q (Stone, IAEA, INDC(NDS)-0833, 2021). A site's number counts its element's sites in the structure's order.", "Spin–orbit coupling is left out, which can move the gradients at and beside Pt. In our tests it moved some heavy elements' by next to nothing, and Bi's in Bi₂Se₃ by over half."], "caution": "Some of these results are doubtful; see the notes after them.", "structure": {"cell": {"a": 9.883, "c": 4.146}, "sites": [["Y", "1a", 0, 0, 0], ["Y", "1d", "1/3", "2/3", 0.5], ["Pt", "1e", "2/3", "1/3", 0], ["Pt", "3j", 0.0338, 0.4553, 0], ["Pt", "3k", 0.243, 0.2291, 0.5], ["Al", "3j", 0.1396, 0.7528, 0], ["Al", "3j", 0.375, 0.1976, 0], ["Al", "3k", 0.0232, 0.2841, 0.5], ["Al", "3k", 0.5358, 0.415, 0.5]], "relaxed_in": "r²SCAN", "starting_structure": "a calculated one from the Alexandria database"}, "values": {"sites": {"Y1": {"Vzz_1e21_V_per_m2": -4.53, "asymmetry": 0.0}, "Y2": {"Vzz_1e21_V_per_m2": -4.37, "asymmetry": 0.0}, "Pt1": {"Vzz_1e21_V_per_m2": -7.06, "asymmetry": 0.0, "Vzz_axis": "along c"}, "Pt2": {"Vzz_1e21_V_per_m2": 18.1, "asymmetry": 0.35, "Vzz_axis": "at right angles to c (towards a neighbouring Al)"}, "Pt3": {"Vzz_1e21_V_per_m2": 28.0, "asymmetry": 0.0, "Vzz_axis": "at right angles to c"}, "Al1": {"Vzz_1e21_V_per_m2": 0.27, "asymmetry": 0.04, "isotope": "27Al", "quadrupole_coupling_size_MHz": 0.973, "highest_NQR_line_MHz": 0.292}, "Al2": {"Vzz_1e21_V_per_m2": 2.06, "asymmetry": 0.49, "isotope": "27Al", "quadrupole_coupling_size_MHz": 7.29, "highest_NQR_line_MHz": 2.1}, "Al3": {"Vzz_1e21_V_per_m2": -1.52, "asymmetry": 0.34, "isotope": "27Al", "quadrupole_coupling_size_MHz": 5.37, "highest_NQR_line_MHz": 1.58}, "Al4": {"Vzz_1e21_V_per_m2": 1.47, "asymmetry": 0.9, "isotope": "27Al", "quadrupole_coupling_size_MHz": 5.22, "highest_NQR_line_MHz": 1.4}}}, "ground_state": {"method": "r²SCAN", "program": "dft", "energy_above_hull_meV_per_atom": 22, "magnetic_order": "none"}, "notes_on_the_results": {"notes": ["By Löwdin's projections in the DFT code, Pt1's d orbitals hold 9.04 electrons, and dxy + dx²−y² − (dxz + dyz)/2 − dz² is −0.06, with z along the axis of Vzz; Pt2's d orbitals hold 9.04 electrons, and dxy + dx²−y² − (dxz + dyz)/2 − dz² is +0.01, with z along the axis of Vzz; Pt3's d orbitals hold 9.03 electrons, and dxy + dx²−y² − (dxz + dyz)/2 − dz² is −0.09, with z along the axis of Vzz. These counts move charge from anions to cations, so they compare only between sites with like neighbours, and to about 0.03 electron. A positive imbalance makes Vzz more positive, but uneven p orbitals, which aren't counted, often outweigh it.", "The gradient at Pt1, Pt2 and Pt3 is what is left of large parts that cancel.", "At Y1, Y2, Al1, Al2, Al3 and Al4, a coarser mesh of k-points may change the gradient by up to a quarter, or by 0.04 × 10²¹ V/m² where it is small.", "We haven't compared a gradient at Pt1, Pt2 and Pt3 with measurement, so the known error doesn't cover it.", "Where the asymmetry is near 1, Vzz's sign and axis say little."]}, "run_times": {"this_property": ["r²SCAN single point with electric field gradients (21 atoms, 735 k-points): 3.1 min on 4 vCPUs (Intel Xeon).", "r²SCAN single point with electric field gradients on a coarser k-mesh as a check (21 atoms, 300 k-points): 72 s on 4 vCPUs (Intel Xeon).", "r²SCAN single point (21 atoms, 300 k-points): 19 s on 16 vCPUs (AMD EPYC).", "Together these used 22 vCPU-minutes."]}}